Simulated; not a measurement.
{"material": "amorphous SiO₂/largely crystalline HfO₂ with an oxide layer of 50% In and 50% U", "family": "dipole layers between amorphous silica and largely crystalline hafnia", "design": {"dopant": "U", "codopant": "In", "share": 50}, "added_cations_1e14_per_cm2": {"In": 3.63, "U": 3.63}, "method": "Learned potentials made this structure. NEP89 quenched the two films, and PET-MAD relaxed them, and then, with every mass set to 25 u, melted the middle of the stack at 5000 K, held it at 3200 K for 4.5 ps, cooled it to 1400 K in 9 ps and then to 100 K, and relaxed it. r²SCAN at 500 eV (PAW, Γ point, dipole correction) then relaxed it for up to 12 steps, towards 0.12 eV/Å. Atoms tagged 0 stayed where the potentials put them, and those tagged 2 moved as one body. The undoped stacks' and crystalline oxides' values were calculated beforehand in the DFT code, with the same PAW files. A threshold shift is the vacuum step of a blank, which is the same stack with a layer of HfO₂, less this stack's.", "check_against_measurements": "This method missed its check: for six elements, differences between mean shifts were 0.32 V off, where 0.25 was allowed and predicting no change gives 0.44. That supports a large change's direction, and not its size. The other quantities are unchecked. No measured shift was compared for In. No measured shift was compared for U.", "limits": "There is no silicon channel, gate metal or fixed charge, and the layer was put at the interface by hand. The potentials have no explicit long-range electrostatics. PET-MAD's energies favour large dipoles more than r²SCAN's do, so it probably exaggerates differences between layers. The slab's free faces can set its gap. The melt's height is fixed by an assumed volume for each oxide, which the added thickness mostly repeats.", "note": "This is one small glass. Its step scatters from glass to glass by 0.6 to 1.2 V, depending on the layer, so only the mean of many is a prediction. A state's shares are as the DFT code divides it among the atoms, and another division would give other shares.", "zero_of_the_shifts": "The blank only adds HfO₂ to HfO₂, which should shift nothing, yet its vacuum step lies 0.26 ± 0.05 V from that of the stack with no layer, for an unknown cause. So the zero of these shifts is unsure by about that much, and those from the blank were mostly more negative than the measured ones. This layer's mean shift is negative from the blank and positive from the stack with no layer, so the calculation doesn't show which way it moves a threshold.", "threshold_shift_of_all_cells_V": {"mean": -0.14, "standard_error": 0.062, "cells": 125, "mean_from_the_stack_with_no_layer": 0.115}, "r2SCAN": {"vacuum_step_hafnia_less_silica_eV": -1.998, "slab_gap_eV": 1.337, "highest_filled_state_shares": {"O": 0.85, "Si": 0.01, "Hf": 0.01, "U": 0.12, "In": 0.0}, "lowest_empty_state_shares": {"O": 0.11, "Si": 0.0, "Hf": 0.01, "U": 0.88, "In": 0.0}, "threshold_shift_V": 0.074, "largest_force_left_eV_per_angstrom": 0.116, "dopants": {"In": {"effective_coordination_number": 4.06, "oxygen_bond_angstrom": 2.065, "share_of_its_oxygens_on_Si": 0.44, "share_of_its_oxygens_on_Hf": 0.39}, "U": {"effective_coordination_number": 4.52, "oxygen_bond_angstrom": 2.016, "share_of_its_oxygens_on_Si": 0.2, "share_of_its_oxygens_on_Hf": 0.6}}, "Si_O_Si_bridges": 41, "oxygens_on_one_Si": 14, "O_O_bonds": 0}, "structure_from_the_learned_potentials": {"cell_angstrom": [10.5, 10.5, 30.0], "elements": "O O O O O Si O Si O O O O Si O Si O Si O Si O O O O Si O Si Si Si O Si O O O Si O Si Si O Si Si O O Si O O Si O Si O O O O O O O Si Si O O O O Si O O O O O O Si O O Si O O O O Hf O Hf Hf Hf Hf O O O O O O O Hf O O O O O O Hf O Hf Hf O O O O O O Hf O O O O Hf O Hf O O O Hf O Hf O O O O Hf O O O O O Hf Hf Hf O O Hf Hf O O Hf O Hf Hf Hf O O U U In O O O In O O O In O O O O O In O O U U O O O", "tags": "11101000101010011001111111101001000111111101001000110011101000000100001011211122222121222121112122121111212211212121222222112212221211111211211211111111111111111111111111", "positions_angstrom": [[4.493, 1.792, 10.456], [2.548, 7.741, 10.137], [4.987, 6.93, 10.489], [7.817, 4.798, 8.208], [5.51, 6.635, 16.978], [1.522, 1.25, 6.457], [5.402, 3.393, 7.951], [4.64, 0.647, 6.588], [9.037, 4.481, 13.029], [2.52, 8.545, 5.637], [4.082, 4.306, 10.046], [1.077, 5.396, 6.938], [4.444, 0.419, 9.637], [9.558, 6.74, 8.169], [8.636, 4.002, 7.051], [9.541, 1.074, 9.714], [3.609, 7.275, 11.295], [3.071, 0.876, 6.343], [10.462, 2.067, 8.81], [0.535, 8.308, 18.521], [4.03, 8.555, 12.277], [7.54, 6.841, 9.813], [9.088, 8.673, 13.992], [9.834, 5.327, 11.9], [1.126, 8.644, 13.086], [1.204, 4.124, 16.522], [5.442, 9.401, 11.925], [1.106, 8.886, 6.354], [6.76, 3.494, 14.1], [4.436, 5.568, 5.956], [0.708, 10.421, 5.894], [0.766, 3.054, 9.818], [4.964, 9.688, 5.954], [10.241, 6.297, 6.749], [1.336, 2.779, 5.851], [10.059, 8.489, 12.732], [4.029, 3.132, 11.186], [0.18, 1.796, 11.977], [5.136, 3.377, 14.131], [9.568, 0.737, 11.325], [3.083, 6.062, 12.16], [9.383, 5.086, 10.355], [2.011, 4.146, 6.484], [9.789, 9.659, 11.571], [1.316, 8.785, 7.981], [4.153, 4.334, 8.435], [2.563, 2.843, 11.787], [5.995, 3.208, 6.426], [0.04, 7.7, 5.971], [4.352, 5.691, 7.576], [6.707, 5.744, 12.087], [9.863, 6.923, 12.173], [7.597, 3.036, 6.321], [9.241, 5.176, 6.082], [2.962, 10.258, 9.498], [1.039, 3.04, 11.388], [6.511, 6.951, 11.057], [9.753, 3.099, 7.792], [8.252, 1.284, 12.132], [5.626, 4.54, 5.562], [3.855, 8.33, 7.876], [4.02, 8.399, 6.246], [4.667, 7.1, 5.51], [5.421, 1.825, 5.822], [1.115, 1.322, 8.002], [5.388, 9.858, 10.366], [2.792, 3.655, 7.837], [5.012, 0.698, 8.172], [2.661, 8.774, 8.898], [3.067, 4.83, 5.442], [4.793, 3.502, 12.545], [8.626, 5.834, 9.137], [0.707, 5.88, 19.028], [4.044, 0.893, 18.998], [2.331, 2.088, 24.557], [3.402, 8.337, 17.626], [4.136, 4.514, 20.38], [4.9, 8.781, 15.287], [7.58, 8.485, 24.13], [2.329, 5.899, 23.035], [0.58, 8.486, 24.133], [0.581, 3.235, 24.132], [7.581, 7.012, 22.742], [0.774, 0.461, 18.945], [0.58, 9.737, 22.548], [4.017, 3.381, 18.463], [0.581, 1.764, 22.742], [5.831, 7.34, 24.556], [0.581, 4.487, 22.55], [9.265, 9.87, 15.684], [9.328, 9.779, 24.503], [4.006, 5.899, 18.847], [5.873, 3.232, 20.238], [7.995, 8.611, 17.005], [9.329, 2.088, 24.556], [4.671, 2.151, 15.021], [4.081, 8.485, 24.133], [7.579, 1.762, 22.742], [5.804, 2.123, 18.588], [5.83, 5.899, 23.034], [0.234, 2.868, 19.581], [6.177, 3.646, 17.203], [5.855, 5.685, 20.917], [2.413, 6.989, 14.915], [2.33, 7.338, 24.558], [7.91, 5.821, 18.659], [5.829, 0.65, 23.032], [9.33, 7.338, 24.558], [5.806, 8.828, 19.441], [2.415, 5.737, 20.927], [4.078, 4.485, 22.551], [0.586, 9.577, 20.3], [7.58, 9.736, 22.546], [4.468, 4.823, 17.03], [4.078, 9.735, 22.549], [2.316, 0.44, 20.924], [2.328, 9.78, 24.506], [2.329, 0.65, 23.033], [0.58, 7.013, 22.743], [9.33, 0.65, 23.031], [5.83, 2.089, 24.557], [5.829, 4.531, 24.508], [2.499, 3.263, 20.54], [9.345, 5.326, 20.947], [7.58, 3.234, 24.133], [4.08, 1.763, 22.743], [0.674, 9.119, 15.814], [4.08, 7.012, 22.746], [7.578, 4.486, 22.549], [2.327, 4.53, 24.509], [7.511, 4.659, 20.336], [9.33, 5.899, 23.033], [7.434, 9.808, 20.403], [9.996, 0.904, 14.428], [9.338, 0.466, 20.811], [8.254, 4.455, 17.068], [2.2, 1.971, 19.031], [9.33, 4.528, 24.506], [2.458, 8.508, 20.206], [9.346, 1.503, 18.926], [5.83, 9.78, 24.506], [4.044, 9.912, 20.384], [0.732, 4.518, 20.517], [4.08, 3.234, 24.134], [5.542, 0.158, 12.858], [5.745, 0.342, 21.03], [5.7, 8.562, 17.183], [2.445, 8.859, 14.745], [9.108, 7.464, 18.384], [8.137, 3.23, 18.894], [7.8, 5.838, 15.774], [5.684, 0.004, 17.127], [2.466, 5.159, 13.799], [9.354, 0.672, 17.206], [8.736, 2.948, 15.756], [1.639, 2.76, 17.287], [7.464, 5.58, 13.878], [2.397, 5.249, 16.954], [7.559, 0.518, 14.967], [1.283, 4.001, 14.907], [0.781, 4.545, 12.0], [2.835, 0.119, 14.634], [5.457, 0.305, 14.859], [6.68, 8.337, 11.919], [10.248, 4.675, 17.002], [2.226, 7.053, 18.566], [8.562, 2.148, 14.014], [9.052, 8.569, 20.137], [4.41, 4.679, 14.886], [7.359, 0.777, 19.072]]}, "structure_after_r2SCAN": {"cell_angstrom": [10.5, 10.5, 30.0], "elements": "O O O O O Si O Si O O O O Si O Si O Si O Si O O O O Si O Si Si Si O Si O O O Si O Si Si O Si Si O O Si O O Si O Si O O O O O O O Si Si O O O O Si O O O O O O Si O O Si O O O O Hf O Hf Hf Hf Hf O O O O O O O Hf O O O O O O Hf O Hf Hf O O O O O O Hf O O O O Hf O Hf O O O Hf O Hf O O O O Hf O O O O O Hf Hf Hf O O Hf Hf O O Hf O Hf Hf Hf O O U U In O O O In O O O In O O O O O In O O U U O O O", "tags": "11101000101010011001111111101001000111111101001000110011101000000100001011211122222121222121112122121111212211212121222222112212221211111211211211111111111111111111111111", "positions_angstrom": [[4.508, 1.78, 10.469], [2.557, 7.746, 10.141], [5.015, 6.956, 10.466], [7.817, 4.798, 8.208], [5.713, 6.651, 16.917], [1.522, 1.25, 6.457], [5.402, 3.393, 7.951], [4.64, 0.647, 6.588], [9.11, 4.56, 13.007], [2.52, 8.545, 5.637], [4.094, 4.301, 10.05], [1.077, 5.396, 6.938], [4.456, 0.414, 9.636], [9.558, 6.74, 8.169], [8.636, 4.002, 7.051], [9.539, 1.09, 9.717], [3.642, 7.292, 11.273], [3.071, 0.876, 6.343], [10.462, 2.067, 8.81], [0.786, 8.346, 18.502], [4.063, 8.561, 12.279], [7.562, 6.847, 9.825], [9.159, 8.686, 13.974], [9.91, 5.379, 11.862], [1.196, 8.704, 13.07], [1.399, 4.155, 16.513], [5.476, 9.411, 11.924], [1.106, 8.886, 6.354], [6.865, 3.554, 14.073], [4.436, 5.568, 5.956], [0.708, 10.421, 5.894], [0.788, 3.051, 9.808], [4.964, 9.688, 5.954], [10.241, 6.297, 6.749], [1.336, 2.779, 5.851], [10.126, 8.529, 12.707], [4.053, 3.126, 11.184], [0.158, 1.864, 11.983], [5.242, 3.43, 14.11], [9.577, 0.772, 11.321], [3.134, 6.069, 12.127], [9.41, 5.099, 10.345], [2.011, 4.146, 6.484], [9.837, 9.703, 11.57], [1.316, 8.785, 7.981], [4.153, 4.334, 8.435], [2.585, 2.837, 11.791], [5.995, 3.208, 6.426], [0.04, 7.7, 5.971], [4.352, 5.691, 7.576], [6.688, 5.763, 12.104], [9.942, 6.977, 12.123], [7.597, 3.036, 6.321], [9.241, 5.176, 6.082], [2.973, 10.253, 9.511], [1.069, 3.07, 11.372], [6.527, 6.962, 11.056], [9.753, 3.099, 7.792], [8.255, 1.306, 12.12], [5.626, 4.54, 5.562], [3.855, 8.33, 7.876], [4.02, 8.399, 6.246], [4.667, 7.1, 5.51], [5.421, 1.825, 5.822], [1.115, 1.322, 8.002], [5.412, 9.863, 10.368], [2.792, 3.655, 7.837], [5.012, 0.698, 8.172], [2.661, 8.774, 8.898], [3.067, 4.83, 5.442], [4.832, 3.493, 12.541], [8.626, 5.834, 9.137], [0.905, 5.923, 18.974], [4.28, 0.96, 18.971], [2.558, 2.155, 24.509], [3.603, 8.364, 17.591], [4.366, 4.565, 20.34], [5.096, 8.773, 15.276], [7.808, 8.552, 24.082], [2.556, 5.966, 22.987], [0.807, 8.554, 24.085], [0.808, 3.302, 24.084], [7.808, 7.079, 22.694], [0.988, 0.51, 18.901], [0.807, 9.804, 22.5], [4.231, 3.434, 18.442], [0.808, 1.831, 22.695], [6.058, 7.408, 24.508], [0.808, 4.554, 22.502], [9.391, 9.923, 15.64], [9.555, 9.846, 24.456], [4.231, 5.954, 18.811], [6.093, 3.293, 20.214], [8.178, 8.662, 16.969], [9.556, 2.155, 24.508], [4.779, 2.246, 15.062], [4.308, 8.552, 24.086], [7.806, 1.83, 22.694], [6.026, 2.189, 18.567], [6.057, 5.966, 22.986], [0.445, 2.917, 19.563], [6.384, 3.705, 17.17], [6.078, 5.752, 20.864], [2.434, 7.004, 14.873], [2.557, 7.406, 24.511], [8.128, 5.887, 18.616], [6.056, 0.717, 22.984], [9.557, 7.406, 24.51], [6.021, 8.882, 19.361], [2.63, 5.828, 20.844], [4.305, 4.552, 22.503], [0.801, 9.644, 20.256], [7.807, 9.803, 22.499], [4.666, 4.859, 16.977], [4.305, 9.802, 22.501], [2.542, 0.51, 20.869], [2.555, 9.847, 24.459], [2.556, 0.717, 22.985], [0.808, 7.08, 22.696], [9.557, 0.718, 22.983], [6.057, 2.156, 24.509], [6.056, 4.598, 24.461], [2.714, 3.34, 20.511], [9.568, 5.389, 20.902], [7.807, 3.302, 24.085], [4.307, 1.83, 22.696], [0.788, 9.178, 15.768], [4.307, 7.079, 22.698], [7.805, 4.553, 22.502], [2.554, 4.597, 24.462], [7.737, 4.73, 20.287], [9.558, 5.967, 22.986], [7.666, 9.874, 20.355], [10.083, 0.958, 14.379], [9.549, 0.522, 20.757], [8.45, 4.515, 17.018], [2.424, 2.027, 19.012], [9.557, 4.596, 24.458], [2.687, 8.569, 20.182], [9.559, 1.563, 18.865], [6.058, 9.848, 24.458], [4.269, 9.98, 20.345], [0.938, 4.565, 20.475], [4.307, 3.302, 24.086], [5.589, 0.156, 12.868], [5.974, 0.39, 20.981], [5.877, 8.586, 17.147], [2.546, 8.87, 14.692], [9.337, 7.518, 18.31], [8.342, 3.288, 18.856], [8.022, 5.899, 15.734], [5.86, 0.033, 17.063], [2.586, 5.172, 13.774], [9.538, 0.719, 17.157], [8.891, 3.008, 15.694], [1.834, 2.795, 17.28], [7.563, 5.677, 13.852], [2.596, 5.275, 16.944], [7.654, 0.624, 14.926], [1.462, 3.999, 14.903], [0.844, 4.583, 11.966], [3.038, 0.111, 14.674], [5.521, 0.376, 14.854], [6.709, 8.342, 11.923], [10.443, 4.697, 16.988], [2.455, 7.081, 18.603], [8.662, 2.212, 13.958], [9.275, 8.631, 20.064], [4.567, 4.768, 14.847], [7.579, 0.841, 19.03]]}, "run_times": ["melt and quench of 2 cells with the learned potential PET-MAD, 64 runs (170 atoms): 2,720 to 5,560 s each on 4 vCPUs (AMD EPYC, Intel Xeon).", "r²SCAN relaxation, 128 runs (170 atoms): 458 to 3,159 s each on 16 vCPUs (AMD EPYC, Intel Xeon).", "HSE06 single point, 4 runs (170 atoms): 828 to 1,350 s each on 16 vCPUs (AMD EPYC, Intel Xeon)."]}